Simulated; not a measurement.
{"material": "amorphous SiO₂/largely crystalline HfO₂ with an oxide layer of V, at 3.6×10¹⁴ cations/cm²", "family": "thinner and thicker dipole layers between amorphous silica and largely crystalline hafnia", "design": {"dopant": "V", "codopant": null, "share": 50, "cations": 4}, "added_cations_1e14_per_cm2": {"V": 3.63}, "method": "Learned potentials made this structure. NEP89 quenched the two films, and PET-MAD relaxed them, and then, with every mass set to 25 u, melted the middle of the stack at 5000 K, held it at 3200 K for 4.5 ps, cooled it to 1400 K in 9 ps and then to 100 K, and relaxed it. r²SCAN at 500 eV (PAW, Γ point, dipole correction) then relaxed it for up to 12 steps, towards 0.12 eV/Å. Atoms tagged 0 stayed where the potentials put them, and those tagged 2 moved as one body. The undoped stacks' and crystalline oxides' values were calculated beforehand in the DFT code, with the same PAW files. A threshold shift is the vacuum step of a blank, which is the same stack with a layer of HfO₂, less this stack's. The blank's layer has as many cations as this one. What HSE06 adds to the blank is taken from a blank with eight. No cell was tested for whether bonds still join the silica to the hafnia.", "check_against_measurements": "At this dose the method failed its check. With La, Al and Y, mean shifts from the blank were 0.165 V off, where predicting no shift gives 0.166, though the three came out in the measured order. From the stack with no layer, which wasn't the check's zero, they were 0.05 V off. The measured values were interpolated or scaled from other doses, and the other elements and quantities are unchecked at this one. No measured shift was compared for V.", "limits": "There is no silicon channel, gate metal or fixed charge, and the layer was put at the interface by hand. The potentials have no explicit long-range electrostatics. PET-MAD's energies favour large dipoles more than r²SCAN's do, so it probably exaggerates differences between layers. The slab's free faces can set its gap. The melt's height is fixed by an assumed volume for each oxide, which the added thickness mostly repeats.", "note": "This is one small glass. Its step scatters from glass to glass by 0.6 to 1.2 V, depending on the layer, so only the mean of many is a prediction. A state's shares are as the DFT code divides it among the atoms, and another division would give other shares.", "zero_of_the_shifts": "The blank only adds HfO₂ to HfO₂, which should shift nothing, yet its vacuum step lies 0.21 ± 0.05 V from that of the stack with no layer, for an unknown cause. So the zero of these shifts is unsure by about that much, and those from the blank were mostly more negative than the measured ones. This layer's mean shift is negative from the blank and positive from the stack with no layer, so the calculation doesn't show which way it moves a threshold.", "threshold_shift_of_all_cells_V": {"mean": -0.183, "standard_error": 0.064, "cells": 127, "mean_from_the_stack_with_no_layer": 0.032}, "r2SCAN": {"vacuum_step_hafnia_less_silica_eV": 0.113, "slab_gap_eV": 1.453, "highest_filled_state_shares": {"O": 0.96, "Si": 0.0, "Hf": 0.04, "V": 0.0}, "lowest_empty_state_shares": {"O": 0.22, "Si": 0.0, "Hf": 0.04, "V": 0.74}, "threshold_shift_V": -0.79, "largest_force_left_eV_per_angstrom": 0.685, "dopants": {"V": {"effective_coordination_number": 3.64, "oxygen_bond_angstrom": 1.714, "share_of_its_oxygens_on_Si": 0.06, "share_of_its_oxygens_on_Hf": 0.81}}, "Si_O_Si_bridges": 45, "oxygens_on_one_Si": 6, "O_O_bonds": 0}, "structure_from_the_learned_potentials": {"cell_angstrom": [10.5, 10.5, 28.0], "elements": "O Si O Si O O O O O O Si O Si O O O O Si O Si O O O Si O O Si O O O O Si Si Si O O Si O Si O O O O O O O Si Si Si O Si O Si Si O Si O O O O Si O Si Si O O O O O O Si O O Hf O O O O O O O Hf O O Hf O O Hf Hf Hf Hf O O O O O Hf O O O O O Hf O Hf Hf Hf O Hf O Hf Hf O O O Hf O Hf Hf O O O O Hf O O O O O O Hf O O Hf O O Hf O O Hf Hf O O O O V O V V V O O O O O O O O", "tags": "10001100010110110101101110011001111100011100111000100111100001000000010011211212221112221112221121211221212112211211211221221222211222112112221111111111111111", "positions_angstrom": [[0.975, 2.882, 10.268], [8.499, 0.38, 6.299], [6.005, 5.307, 7.891], [9.253, 5.872, 6.834], [6.91, 1.865, 11.978], [6.911, 3.563, 9.784], [2.183, 1.842, 8.079], [8.112, 10.235, 7.742], [0.698, 2.908, 6.159], [6.164, 8.993, 9.144], [9.8, 2.844, 7.006], [9.856, 5.884, 10.496], [0.968, 1.677, 9.179], [5.594, 0.103, 7.272], [2.917, 3.448, 11.852], [9.063, 0.428, 11.633], [1.512, 9.627, 7.748], [6.609, 8.437, 10.587], [10.091, 1.973, 8.343], [9.339, 7.196, 9.676], [4.409, 4.213, 9.732], [7.318, 10.379, 5.287], [7.015, 0.856, 9.691], [4.164, 4.354, 11.346], [6.794, 9.659, 11.641], [7.854, 5.862, 6.001], [1.434, 7.113, 5.984], [1.342, 8.914, 11.993], [2.553, 8.538, 9.742], [1.994, 0.681, 5.719], [9.397, 4.352, 7.372], [2.09, 8.595, 13.419], [1.191, 9.2, 10.391], [1.324, 3.189, 11.796], [8.837, 6.238, 12.993], [3.623, 8.009, 13.193], [5.011, 2.874, 6.084], [5.503, 6.865, 5.784], [4.252, 7.87, 5.791], [7.952, 7.59, 10.391], [1.277, 1.844, 15.543], [1.075, 0.305, 10.082], [9.069, 6.907, 8.097], [4.816, 9.271, 5.076], [10.393, 8.414, 9.852], [3.751, 5.8, 11.971], [6.955, 3.366, 11.4], [2.5, 8.381, 8.14], [2.096, 2.129, 6.475], [8.59, 2.023, 6.276], [4.74, 6.996, 12.49], [5.71, 4.23, 5.503], [5.738, 3.947, 8.767], [9.428, 5.229, 11.921], [8.367, 4.014, 11.771], [7.505, 0.563, 11.236], [0.333, 4.41, 12.431], [1.685, 7.072, 7.604], [0.053, 6.23, 5.866], [9.991, 10.393, 5.993], [1.025, 9.971, 6.218], [5.607, 4.028, 12.028], [6.66, 10.376, 8.454], [6.28, 5.552, 6.29], [3.852, 8.416, 7.258], [5.303, 1.534, 5.202], [3.381, 3.003, 6.05], [5.571, 2.79, 7.628], [1.128, 8.597, 5.39], [0.896, 2.06, 12.872], [5.718, 0.02, 5.649], [2.946, 6.941, 5.299], [1.019, 0.168, 19.143], [10.118, 8.136, 15.764], [6.416, 9.391, 21.105], [6.536, 7.189, 17.849], [9.374, 8.476, 17.949], [6.413, 4.144, 21.106], [4.284, 4.498, 15.127], [8.166, 3.818, 22.917], [8.166, 9.07, 22.918], [4.664, 5.259, 21.4], [1.645, 8.105, 18.797], [2.916, 10.417, 16.818], [9.747, 10.451, 18.092], [9.914, 9.392, 21.101], [1.172, 1.376, 22.864], [8.164, 0.007, 21.391], [10.135, 0.317, 13.303], [10.462, 3.289, 14.47], [8.015, 3.015, 16.352], [9.918, 1.418, 20.91], [4.666, 1.376, 22.864], [2.912, 4.145, 21.107], [2.605, 6.087, 16.886], [8.361, 1.228, 17.206], [4.666, 0.006, 21.392], [4.635, 7.604, 15.877], [1.163, 3.816, 22.925], [9.304, 1.626, 14.482], [1.957, 10.121, 14.026], [6.415, 6.668, 20.915], [2.914, 7.922, 22.496], [8.032, 0.007, 19.32], [2.914, 2.669, 22.492], [2.812, 9.847, 18.749], [9.915, 2.672, 22.492], [1.474, 4.638, 15.078], [7.544, 5.941, 14.581], [1.16, 9.069, 22.919], [1.165, 5.257, 21.399], [10.027, 6.814, 18.819], [8.282, 7.43, 15.487], [2.917, 1.422, 20.904], [2.033, 3.673, 17.585], [2.905, 6.5, 18.841], [4.66, 3.816, 22.92], [6.576, 5.139, 18.421], [3.339, 6.256, 15.141], [9.918, 4.141, 21.105], [8.158, 1.379, 22.862], [1.129, 5.533, 19.223], [1.171, 6.629, 22.868], [1.164, 0.008, 21.391], [6.939, 3.074, 18.233], [2.919, 6.672, 20.912], [2.913, 9.397, 21.11], [9.914, 6.668, 20.915], [8.167, 6.628, 22.87], [1.588, 7.534, 14.558], [6.498, 1.025, 18.628], [6.413, 1.419, 20.906], [4.666, 9.066, 22.918], [6.416, 7.92, 22.496], [10.083, 3.596, 16.572], [6.073, 9.881, 17.258], [9.915, 7.924, 22.494], [4.677, 5.396, 19.164], [7.041, 4.951, 16.447], [6.413, 2.671, 22.49], [8.167, 5.258, 21.397], [4.665, 6.626, 22.874], [0.135, 9.96, 16.377], [4.636, 0.246, 19.26], [5.754, 6.504, 13.633], [5.458, 8.3, 17.274], [8.662, 4.186, 14.594], [4.774, 2.852, 15.555], [2.438, 0.709, 15.389], [1.063, 4.658, 16.815], [5.422, 7.534, 11.156], [9.866, 9.056, 13.985], [4.142, 8.206, 18.452], [4.622, 2.526, 17.121], [3.787, 1.571, 14.736], [8.38, 5.571, 19.171], [0.007, 6.32, 16.909], [6.41, 2.533, 15.191]]}, "structure_after_r2SCAN": {"cell_angstrom": [10.5, 10.5, 28.0], "elements": "O Si O Si O O O O O O Si O Si O O O O Si O Si O O O Si O O Si O O O O Si Si Si O O Si O Si O O O O O O O Si Si Si O Si O Si Si O Si O O O O Si O Si Si O O O O O O Si O O Hf O O O O O O O Hf O O Hf O O Hf Hf Hf Hf O O O O O Hf O O O O O Hf O Hf Hf Hf O Hf O Hf Hf O O O Hf O Hf Hf O O O O Hf O O O O O O Hf O O Hf O O Hf O O Hf Hf O O O O V O V V V O O O O O O O O", "tags": "10001100010110110101101110011001111100011100111000100111100001000000010011211212221112221112221121211221212112211211211221221222211222112112221111111111111111", "positions_angstrom": [[0.966, 2.91, 10.259], [8.499, 0.38, 6.299], [6.005, 5.307, 7.891], [9.253, 5.872, 6.834], [6.812, 1.919, 11.94], [6.918, 3.6, 9.787], [2.183, 1.842, 8.079], [8.112, 10.235, 7.742], [0.698, 2.908, 6.159], [6.143, 9.022, 9.149], [9.8, 2.844, 7.006], [9.833, 5.883, 10.422], [0.966, 1.694, 9.183], [5.594, 0.103, 7.272], [2.903, 3.534, 11.828], [9.056, 0.663, 11.828], [1.512, 9.627, 7.748], [6.624, 8.496, 10.594], [10.091, 1.973, 8.343], [9.326, 7.223, 9.662], [4.4, 4.226, 9.706], [7.318, 10.379, 5.287], [7.079, 0.85, 9.692], [4.155, 4.427, 11.314], [6.88, 9.701, 11.645], [7.854, 5.862, 6.001], [1.434, 7.113, 5.984], [1.352, 8.891, 11.93], [2.547, 8.553, 9.729], [1.994, 0.681, 5.719], [9.397, 4.352, 7.372], [2.045, 8.741, 13.372], [1.174, 9.221, 10.37], [1.307, 3.283, 11.772], [8.797, 6.424, 12.826], [3.556, 8.074, 13.157], [5.011, 2.874, 6.084], [5.503, 6.865, 5.784], [4.252, 7.87, 5.791], [7.932, 7.614, 10.349], [1.475, 2.113, 15.408], [1.069, 0.324, 10.069], [9.069, 6.907, 8.097], [4.816, 9.271, 5.076], [10.376, 8.444, 9.817], [3.728, 5.887, 11.891], [6.939, 3.429, 11.412], [2.5, 8.381, 8.14], [2.096, 2.129, 6.475], [8.59, 2.023, 6.276], [4.685, 7.096, 12.443], [5.71, 4.23, 5.503], [5.738, 3.947, 8.767], [9.406, 5.309, 11.882], [8.352, 4.071, 11.814], [7.547, 0.64, 11.274], [0.357, 4.554, 12.38], [1.685, 7.072, 7.604], [0.053, 6.23, 5.866], [9.991, 10.393, 5.993], [1.025, 9.971, 6.218], [5.594, 4.13, 12.004], [6.66, 10.376, 8.454], [6.28, 5.552, 6.29], [3.852, 8.416, 7.258], [5.303, 1.534, 5.202], [3.381, 3.003, 6.05], [5.571, 2.79, 7.628], [1.128, 8.597, 5.39], [0.887, 2.221, 12.903], [5.718, 0.02, 5.649], [2.946, 6.941, 5.299], [1.009, 0.556, 18.832], [10.045, 8.417, 15.588], [6.44, 9.825, 20.881], [6.537, 7.537, 17.63], [9.422, 8.898, 17.707], [6.438, 4.578, 20.883], [4.259, 4.638, 15.057], [8.191, 4.252, 22.694], [8.19, 9.503, 22.694], [4.688, 5.692, 21.176], [1.636, 8.465, 18.596], [2.968, 10.637, 16.566], [9.692, 10.866, 17.822], [9.939, 9.826, 20.878], [1.197, 1.81, 22.641], [8.189, 0.441, 21.168], [10.12, 0.593, 13.569], [10.62, 3.641, 14.494], [8.102, 3.382, 16.191], [9.942, 1.851, 20.687], [4.691, 1.81, 22.64], [2.936, 4.579, 20.883], [2.652, 6.208, 16.864], [8.194, 1.535, 16.958], [4.69, 0.44, 21.169], [4.51, 7.813, 15.755], [1.187, 4.25, 22.701], [9.292, 2.104, 14.563], [2.017, 10.316, 13.87], [6.439, 7.102, 20.691], [2.939, 8.356, 22.273], [8.057, 0.423, 19.087], [2.938, 3.103, 22.268], [2.823, 10.242, 18.557], [9.94, 3.105, 22.269], [1.538, 4.954, 15.114], [7.552, 6.22, 14.464], [1.185, 9.503, 22.695], [1.189, 5.69, 21.176], [10.053, 7.23, 18.585], [8.198, 7.788, 15.285], [2.942, 1.856, 20.681], [2.132, 3.755, 17.544], [3.001, 6.952, 18.663], [4.685, 4.25, 22.697], [6.617, 5.504, 18.259], [3.216, 6.371, 15.056], [9.942, 4.575, 20.882], [8.182, 1.813, 22.638], [1.144, 5.812, 18.91], [1.195, 7.062, 22.645], [1.188, 0.442, 21.168], [7.051, 3.477, 18.126], [2.944, 7.106, 20.689], [2.938, 9.83, 20.886], [9.939, 7.102, 20.691], [8.191, 7.062, 22.646], [1.532, 7.765, 14.561], [6.482, 1.441, 18.386], [6.437, 1.852, 20.682], [4.69, 9.499, 22.694], [6.44, 8.354, 22.273], [10.19, 3.859, 16.648], [6.022, 10.184, 16.983], [9.94, 8.358, 22.27], [4.71, 5.791, 18.976], [7.041, 5.27, 16.281], [6.437, 3.104, 22.266], [8.191, 5.692, 21.174], [4.689, 7.059, 22.65], [-0.114, 10.421, 15.945], [4.634, 0.641, 19.036], [5.714, 6.628, 13.572], [5.431, 8.612, 17.034], [8.888, 4.628, 14.61], [4.943, 3.055, 15.34], [2.608, 0.961, 15.142], [1.149, 4.873, 17.051], [5.395, 7.637, 11.131], [9.92, 9.217, 13.769], [4.17, 8.608, 18.301], [4.967, 2.566, 16.902], [4.001, 1.751, 14.494], [8.41, 5.999, 18.968], [-0.032, 6.676, 16.727], [6.553, 2.995, 14.845]]}, "run_times": ["melt and quench of 2 cells with the learned potential PET-MAD, 64 runs (158 atoms): 4,164 to 5,514 s each on 4 vCPUs (AMD EPYC).", "r²SCAN relaxation, 128 runs (158 atoms): 107 to 878 s each on 16 vCPUs (AMD EPYC, Intel Xeon).", "HSE06 single point, 4 runs (158 atoms): 490 to 1,251 s each on 16 vCPUs (AMD EPYC, Intel Xeon)."]}